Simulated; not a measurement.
{"formula": "VSi2", "space_group": "P6_422", "property": "relaxed structure and ground state", "method": {"name": "revPBE+D3", "program": "dft", "in_general": "The crystal is relaxed with density functional theory in a plane-wave PAW code, using revPBE+D3, with spin. That is revPBE, a GGA functional, with the D3(BJ) correction for dispersion forces. DFT starts from a learned potential's guess (PET-MAD or PET-OMat) where that lies near the starting structure, and from the starting structure too where the guess goes far. A few collinear magnetic orders are tried wherever a moment survives, and the relaxation keeps the starting symmetry unless such an order lowers it. All this is at 0 K, for perfectly ordered crystals, without zero-point energy, spin–orbit coupling or a Hubbard U."}, "structure": {"cell": {"a": 4.455, "c": 6.247}, "sites": [["V", "3c", 0.5, 0, 0], ["Si", "6i", 0.1632, 0.3264, 0]], "relaxed_in": "revPBE+D3", "starting_structure": "a measured one from the Crystallography Open Database", "before_relaxation": {"space_group": "P6_422", "cell": {"a": 4.573, "c": 6.374}, "sites": [["V", "3c", 0.5, 0, 0], ["Si", "6i", 0.1626, 0.3252, 0]]}}, "values": {"volume_Å3_per_atom": 11.93, "density_g_per_cm3": 4.97, "formation_energy_eV_per_atom": -0.722, "band_gap_eV": 0.0, "magnetic_order": "none"}, "measured": ["Measured at an unlisted temperature: a = 4.573 Å and c = 6.374 Å (Materials Research Society Symposia Proceedings 646 N4.3.1, 2001; COD 1532198). The relaxed volume is 7.0% smaller. In the measured cell, the relaxed fractional coordinates put every atom within 0.01 Å of its measured place."], "notes_on_the_results": {"notes": ["Relaxed VSi₂: space group P6_422, 9 atoms in the primitive cell, 11.93 Å³ per atom, 4.97 g/cm³", "Neighbours: V has 10 Si (4 at 2.45, 4 at 2.56 and 2 at 2.60 Å) and 4 V at 3.05 Å. Si has 5 Si (2 at 2.43, 1 at 2.52 and 2 at 2.60 Å) and 5 V (2 at 2.45, 2 at 2.56 and 1 at 2.60 Å).", "Formation energy: −0.722 eV per atom, from bcc V (space group Im-3m) and Si (space group Fd-3m).", "Magnetism: no moments. No lower state came from starting with parallel or opposed spins.", "Band gap (revPBE+D3): none, so it is a metal. The density of states at the Fermi level, averaged over about 0.1 eV, is 0.68 per eV per atom."]}, "run_times": {"this_calculation": ["revPBE+D3 single point, 9 runs: from 3 s (9 atoms, 384 k-points, light settings) to 27 s (18 atoms, 192 k-points, spin-polarised, light settings) on 4 vCPUs (AMD EPYC), summing to 1.8 min.", "revPBE+D3 single point, 2 runs (18 atoms, 192 k-points, spin-polarised, light settings): 21 s each on 16 vCPUs (Intel Xeon).", "revPBE+D3 relaxation, 2 runs (9 atoms): 16 s (384 k-points, 5 steps) and 1.7 min (968 k-points, 4 steps) on 4 vCPUs.", "revPBE+D3 single point with band energies (9 atoms, 567 k-points, bands at 182 k-points): 46 s on 4 vCPUs (Intel Xeon).", "s-dftd3, D3 dispersion energies at several volumes (9 atoms): 1 s on 4 vCPUs (AMD EPYC).", "Together these used 30 vCPU-minutes."]}}